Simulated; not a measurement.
{"formula": "EuNiSi2", "space_group": "Cmcm", "property": "plasma frequency and Fermi velocity", "method": {"name": "r²SCAN", "program": "The DFT code and BoltzTraP2 26.3.1", "known_error": "In our tests on 28 metals, its plasma frequencies missed the measured ones by 13% in the median and were mostly too high, most of all in the magnets Fe and FeSn, at 1.7 and 2.6 times the measured."}, "notes": ["BoltzTraP2 interpolated the bands from 9726 irreducible k-points. The sums over the Fermi surface are at 300 K, without spin–orbit coupling, averaged over magnetic domains. The plasma frequency is Drude's, unscreened. All electrons are taken to have one mean free path λ, which isn't calculated. Correlations that make electrons heavier are left out.", "These are the figures of the magnetic order that is given, and can change much with that order.", "The remaining notes are on the crystal's structure and ground state.", "r²SCAN puts Eu's filled 4f levels too high, which narrows the gap of a compound of divalent Eu or closes it, and its volume can be 5% too small. It also binds trivalent Eu too weakly, by about 0.6 eV for each Eu atom beyond its usual error, in our test against measurement.", "r²SCAN can choose the wrong magnetic order in a metal."], "structure": {"cell": {"a": 4.15, "b": 16.455, "c": 4.015}, "sites": [["Eu", "4c", 0, 0.1074, 0.25], ["Ni", "4c", 0, 0.319, 0.25], ["Si", "4c", 0, 0.4585, 0.25], ["Si", "4c", 0, 0.7504, 0.25]], "relaxed_in": "r²SCAN", "starting_structure": "a calculated one from the Materials Project"}, "values": {"plasma_frequency_eV": 2.76, "rms_fermi_velocity_1e5_m_per_s": 2.97, "resistivity_times_mean_free_path_1e-16_ohm_m2": 20.9, "lowest_plasma_frequency_eV": 2.25, "highest_plasma_frequency_eV": 3.02, "resistivity_times_mean_free_path_along_best_axis_1e-16_ohm_m2": 17.4, "resistivity_times_mean_free_path_along_worst_axis_1e-16_ohm_m2": 30.3}, "ground_state": {"method": "r²SCAN", "program": "dft", "energy_above_hull_meV_per_atom": 0, "magnetic_order": "antiferromagnetic"}, "notes_on_the_results": {"notes": ["The plasma frequency is 3.02 eV along c, 2.94 along a and 2.25 along b, with a root mean square of 2.76. On their own k-mesh, these sums have 0.57 states per eV and atom at the Fermi level.", "The resistivity times λ is 17.4 × 10⁻¹⁶ Ω m² along c, 18.8 along a and 30.3 along b, with a harmonic mean of 20.9."]}, "run_times": {"this_property": ["r²SCAN single point with band energies, 40 runs (16 atoms, 360 k-points, spin-polarised): from 51 s (bands at 423 k-points) to 1.8 min (bands at 422 k-points) on 16 vCPUs (AMD EPYC), summing to 50 min.", "BoltzTraP2, band interpolation and Boltzmann transport, 3 runs (16 atoms): from 5 s (30 bands, 141 irreducible k-points) to 14 s (32 bands, 1,154 irreducible k-points) on 4 vCPUs (AMD EPYC), summing to 26 s.", "BoltzTraP2, band interpolation and Boltzmann transport, 2 runs (16 atoms, 32 bands): 58 s (3,242 irreducible k-points) and 3.9 min (9,726 irreducible k-points) on 32 vCPUs.", "Together these used 16 vCPU-hours."]}}